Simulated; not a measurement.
{"formula": "Mg2HfO4", "space_group": "C2/m", "property": "large polarons", "method": {"name": "r²SCAN, by Fröhlich's model and Feynman's solution of it, from the band masses, the Born charges and the vibrations at Γ", "program": "dft", "known_error": "In our tests on six simple semiconductors and halides, the electrons' coupling lay within 20% of the value that follows from measurements in five (listed by Devreese, arXiv:cond-mat/0004497) and was half of it in CuCl (whose measured phonon we took from memory), and holes, edges of d or f bands and compounds of Pb, Bi or Po weren't tested."}, "notes": ["Spin–orbit coupling is left out. Where an edge is made of the levels of Hf, other than s levels, it can change that carrier's mass severalfold, and the other values change with the mass.", "Masses are in electron masses, at the polar phonons' energy from each band edge, and α is the Fröhlich coupling. The model leaves out short-range forces, which can trap a carrier whatever its α.", "The remaining notes are on the crystal's structure and ground state.", "The gap in r²SCAN is typically 20 to 30% too narrow, by our tests."], "values": {"electron_frohlich_coupling": 2.45, "electron_polaron_binding_meV": 181, "electron_polaron_mass_m_e": 0.96, "hole_frohlich_coupling": 3.71, "hole_polaron_binding_meV": 276, "hole_polaron_mass_m_e": null, "mean_longitudinal_polar_phonon_meV": 71}, "structure": {"cell": {"a": 10.979, "b": 3.302, "c": 5.133, "beta": 106.39}, "sites": [["Mg", "4i", 0.3538, 0, 0.4777], ["Hf", "2a", 0, 0, 0], ["O", "4i", 0.1628, 0, 0.3217], ["O", "4i", 0.4478, 0, 0.2057]], "relaxed_in": "r²SCAN", "starting_structure": "a calculated one from the Alexandria database"}, "ground_state": {"method": "r²SCAN", "program": "dft", "energy_above_hull_meV_per_atom": 90, "magnetic_order": "none"}, "notes_on_the_results": {"notes": ["ε∞ is 3.20 and ε₀ is 13.1, and 1/ε∞ − 1/ε₀, as a mean over directions, is 0.229. The longitudinal polar modes that screen most lie between 35 and 91 meV.", "Electrons, at Γ: the conductivity mass is 0.57, and α uses ⟨√m⟩² = 0.57. Summed over the polar modes, α is 2.45, and with a mean phonon of 71 meV the length √(ħ/2mω) is 9.6 Å. The polaron is bound by 181 meV, and its mass is 0.96.", "Holes, at Γ: the conductivity mass is 1.1, and α uses ⟨√m⟩² = 1.3. Summed over the polar modes, α is 3.71, and with a mean phonon of 71 meV the length √(ħ/2mω) is 6.4 Å. The polaron is bound by 276 meV, and its mass is 3.6. With the band's anisotropy, the coupling adds to the polaron's mass, to first order, as α = 4.97 would in a round band. By direction and band, the masses run from about 0.42 to 4.5 or more, so one mass stands for them only roughly. The band is no ellipsoid, and by a rough estimate its warping could change the polaron's mass by over a fifth. So the polaron's mass counts as no value.", "Each band within 0.12 eV of an edge is calculated out to 0.4 Å⁻¹ from it, and interpolated smoothly between the calculated directions. The conductivity mass is from the carriers' mean squared speed in those bands, by Boltzmann's weights. Their kT is set to two fifths of the phonons' energy, so that a parabolic band's current would be carried at that energy.", "For the coupling and the range of masses, a band is taken as a parabola in each direction, which understates α and the polaron's mass where it flattens further out. Where it doesn't reach the phonons' energy, the parabola is fitted where it comes nearest to that, and is rough. In the coupling, a split-off band counts by its Boltzmann factor at 300 K, or is left out if it's over 0.04 eV away and flat in some direction. A polaron's mass is the conductivity mass times the factor that Feynman's whole solution gives for the ellipsoid that best fits its band."]}, "run_times": {"this_property": ["r²SCAN DFPT Γ-point phonons, permittivity and Born charges with their ground state (7 atoms, 120 k-points, further k-points of its own for the field's response): 14 s on 16 vCPUs (AMD EPYC).", "r²SCAN single point with band energies, 2 runs (7 atoms, 120 k-points): 7 s (bands at 8 k-points) and 8 s (bands at 105 k-points) on 4 vCPUs (AMD EPYC).", "Together these used 4.7 vCPU-minutes."]}}